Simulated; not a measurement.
{"formula": "YIr3Ge2", "space_group": "P6/mmm", "property": "optical response and colour of a metal", "method": {"name": "r²SCAN", "program": "dft", "known_error": "In our tests on 21 metals, its reflectance near 633 nm missed the measured one by 4 percentage points in the median, but by 19 to 28 in copper, TiN and AuAl₂, and in an earlier test by 38 in VN."}, "notes": ["The spectrum is that of independent particles, without local fields or spin–orbit coupling. The free electrons' damping isn't calculated, but taken as 0.1 eV. The transitions between bands are smeared by 0.1 eV, and their lifetimes, which would smooth peaks and dips, are left out.", "A reflectance is a flat surface's at normal incidence, and the colour is that of its mirror reflection in daylight. They and ε are means over polarisations. The film is free-standing and has that mean ε, and the sunlight is AM1.5G. The sphere is far smaller than the wavelength, and a value for a range is a mean over photon energy. The dip is the lowest clear local minimum from 390 to 750 nm, and its place is only rough.", "The lowest plasmon is taken as the first energy at which ε₁ rises through zero with an ε₂ under 2, or under 5 if that zero is sharp. The strongest peak of energy loss can lie far higher. Over 8 eV ε₁ often grazes zero, so the plasmon can be many eV wide, and another zero could have counted. Its energy hasn't been tested against measurement."], "values": {"unscreened_plasma_energy_of_free_electrons_eV": 5.43, "least_unscreened_plasma_energy_over_polarisations_eV": 2.93, "polarisation_of_plasmon_and_onset": "along c", "lowest_plasmon_eV": 18.75, "interband_onset_eV": null, "reflectance_percent": {"450 nm": 41, "550 nm": 62, "633 nm": 67, "650 nm": 67}, "permittivity_at_633_nm": {"ε1": 1.4, "ε2": 22}, "dip_in_reflectance": {"wavelength_nm": 420, "reflectance_percent": 35}, "interband_ε2": {"0.5 eV": 48, "0.75 eV": 28, "1 eV": 16, "1.25 eV": 13, "1.5 eV": 14, "2 eV": 22, "3 eV": 9.0, "5 eV": 6.5}, "colour_CIELAB": {"L*": 83, "a*": -3, "b*": 19, "C*": 19}, "sunlight_absorbed_by_an_opaque_piece_percent": 39, "daylight_through_a_10_nm_film_percent": 24, "width_of_hyperbolic_range_eV": 0.0, "absorption_of_a_small_sphere_in_water_um2_per_um3": {"400 to 700 nm": 20, "700 to 1350 nm": 2.8}, "mean_interband_ε2_from_800_to_2500_nm": 23}, "structure": {"cell": {"a": 5.578, "c": 3.795}, "sites": [["Y", "1a", 0, 0, 0], ["Ir", "3g", 0.5, 0, 0.5], ["Ge", "2c", "1/3", "2/3", 0]], "relaxed_in": "r²SCAN", "starting_structure": "a calculated one from the Alexandria database"}, "ground_state": {"method": "r²SCAN", "program": "dft", "energy_above_hull_meV_per_atom": 68, "magnetic_order": "none"}, "notes_on_the_results": {"notes": ["The free electrons' plasma energy is 5.43 eV (2.9 across c and 8.4 along c). The plasmon is given for light polarised along c, where the crystal conducts best. That polarisation's ε₁ first rises through zero at 2.81 eV, but with an ε₂ of 6.5 that is too damped to count as a plasmon. The lowest zero that is sharp, or has little loss, is the plasmon at 18.75 eV.", "Up to 8 eV, the mean ε₂ of the transitions between bands has local peaks of 22 at 2.0 eV, 12 at 3.3 eV and 11 at 6.7 eV. For light polarised along c, the ε₂ of the transitions between bands is already over 1 at 0.3 eV, the lowest energy that is looked at, so no onset is given. A clear window, in which it stays under 1 just above the plasmon, is looked for only where the plasmon lies under 5 eV.", "At 633 nm, by axis, ε is 8.8 + 31i across c and −14 + 4.4i along c. Depending on the polarisation, it reflects 57% across c and 86% along c, a contrast of 28 points by the unrounded values.", "Between 0.5 and 5 eV, a small sphere of it in water absorbs with its most prominent peak at 2.68 eV, where its cross-section for each volume is 33 μm² per μm³ and ε is −2.0 + 6.1i for the polarisation that absorbs most. By 5 eV that cross-section has risen further, to 49. The sphere's plasmon needs ε₁ near −3.5 and a small ε₂.", "From 0.46 eV to 2.12 eV, ε₁ is negative for one polarisation and positive for another, and that is the widest of several such stretches. But to count as hyperbolic it has to be larger in size than ε₂ in both, and no such range is 0.05 eV wide. Within that stretch it comes nearest at 1.52 eV, where ε is 18 + 19i across c and −34 + 5.3i along c."]}, "run_times": {"this_property": ["r²SCAN single point with independent-particle optics (6 atoms, 768 k-points, 98 bands, k·p interpolation between the k-points): 83 s on 4 vCPUs (Intel Xeon)."]}}